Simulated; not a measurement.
{"formula": "KOs(PO4)2", "space_group": "R-3", "property": "orbital make-up of the electronic states", "method": {"name": "r²SCAN, with Löwdin's projections of the states", "program": "our DFT code", "known_error": "In our tests on 61 crystals, our DFT code and VASP agreed within 0.05 eV on a centre and 1 point on a share nine times in ten, but another choice of orbitals often changes a share by 10 to 60% of itself, and typically moves a centre by 0.1 eV, or by 0.3 for an early metal's d and 0.7 for a metal's p."}, "notes": ["Our DFT code projects the states on free atoms' orbitals, made orthogonal by Löwdin's method, and our own script averages over energy, so counts and shares are approximate.", "A shell's centre is the mean energy of the middle 80% of its filled states, over all its element's atoms, and its marks are the means around their 10% and 90% points. Its count includes its share of the bonds, so a formally empty shell has one too.", "What a shell has below the lowest energy that is counted, as in the 2s bands of N, O and F, is left out, so its count can be short.", "Energies are from the valence-band top, and states are counted down to −12 eV, or −17 for K 3p. A shell may have gaps between its marks, so its centre is a mean and needn't be a level. Weight in a distant band can pull a mark far out, and the centre too.", "The shares of the highest filled and the lowest empty state are means over any states that are degenerate with them. Those within 0.3 eV can differ, since a flatter band nearby can outweigh that state.", "The rest of the states lies in shells that aren't named, such as most elements' outer s, or in no orbital, as between the atoms. Most metals' empty p shells aren't projected on, so their neighbours' counts and shares take in part of that weight.", "These states are calculated without spin–orbit coupling, which would split Os 5d.", "The remaining notes are on the crystal's structure and ground state.", "With spin–orbit coupling a gap in r²SCAN is usually too narrow, so it needn't be nearer the real one than the gap without.", "The magnetic orders were compared without spin–orbit coupling, which is strong on Os, and can change which is lowest.", "r²SCAN can choose the wrong magnetic order, or give one to a crystal that really has none."], "caution": "The crystal's structure or ground state is in some doubt; see the notes after the results.", "values": {"filled_shells": {"K 3p": {"electrons_per_atom": 6.0, "centre_eV": -11.59, "lower_mark_eV": -11.7, "upper_mark_eV": -11.5}, "Os 5d": {"electrons_per_atom": 5.3, "centre_eV": -4.6, "lower_mark_eV": -9.2, "upper_mark_eV": -0.4}, "P 3p": {"electrons_per_atom": 1.1, "centre_eV": -6.01, "lower_mark_eV": -8.8, "upper_mark_eV": -2.4}, "O 2p": {"electrons_per_atom": 5.0, "centre_eV": -3.94, "lower_mark_eV": -8.2, "upper_mark_eV": -1.3}}, "shares_within_0.3_eV_of_the_valence_band_top_percent": {"O 2p": 57, "Os 5d": 40, "P 3p": 1, "the rest": 2}, "shares_within_0.3_eV_of_the_conduction_band_bottom_percent": {"Os 5d": 67, "O 2p": 28, "P 3p": 2, "the rest": 4}, "shares_of_the_highest_filled_state_percent": {"O 2p": 60, "Os 5d": 38, "the rest": 2}, "shares_of_the_lowest_empty_state_percent": {"Os 5d": 72, "O 2p": 21, "P 3p": 3, "the rest": 4}}, "structure": {"cell": {"a": 4.792, "c": 25.224}, "sites": [["K", "3a", 0, 0, 0], ["Os", "3b", 0, 0, 0.5], ["P", "6c", 0, 0, 0.235], ["O", "6c", 0, 0, 0.2937], ["O", "18f", 0.016, 0.3819, 0.8786]], "relaxed_in": "r²SCAN", "starting_structure": "a calculated one, made by putting other elements into a structure from the Materials Project or the Crystallography Open Database and relaxing it with the learned potential PET-OMat"}, "ground_state": {"method": "r²SCAN", "program": "our DFT code", "energy_above_hull_meV_per_atom": 9, "magnetic_order": "antiferromagnetic"}, "notes_on_the_results": {"notes": ["The highest energy at which K 3p holds most of the states is −11.48 eV, and the next band begins 1.00 eV above that.", "The remaining notes are on the crystal's structure and ground state.", "A non-collinear magnetic order, of which none was calculated, is likely to be lower.", "Without a U, the gap in r²SCAN of a compound with moments on an open d shell can be several times too narrow."]}, "run_times": {"this_property": ["Our DFT code, r²SCAN single point with density of states (24 atoms, 54 k-points, 588-point k-mesh for the density of states, spin-polarised): 39 s on 16 vCPUs (AMD EPYC)."]}}